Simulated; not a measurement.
{"reaction": "[Au(triaz)]2 → 2 Au(triaz)", "what": "Splitting the dimer of (1,3-diisopropyltriazenido)gold, in the gas", "ligands": {"triaz": "1,3-diisopropyltriazenido"}, "about": "Each species is calculated as one uncharged molecule in vacuum, in its lowest form found, whatever its form in a real solid, liquid or vapour. Molecules are chosen to fill series, and some have never been made.", "series": ["Splitting the dimer of M(triaz), in the gas", "Splitting the dimer of AuZ, in the gas"], "method": {"program": "The DFT code, in Gaussian basis sets, with all electrons and scalar relativity (X2C).", "structures": "Shapes, conformers and spins were searched with the learned potential OrbMol-v2. The lowest few of each spin were then relaxed in PBE0-D3(BJ), which also gave the harmonic vibrations. That used x2c-TZVPPall on C and H, and the energies' basis on other atoms.", "energies": "Single points on those structures, each with a search for lower electronic states, in x2c-TZVPPall (quadruple zeta from K on) with added diffuse functions, and with no counterpoise correction. Open shells are unrestricted, and so is a singlet where that lowers it. Each species has the spin that is lowest in ωB97M-V, which is the main method. ωB97M(2) is a double hybrid. Its second-order term can fail badly for a partly filled d shell, above all in the first row.", "thermal_terms": "An ideal gas at 1 bar, of rigid rotors with PBE0-D3(BJ)'s unscaled harmonic vibrations. The entropy of modes under about 100 cm⁻¹ is damped by Grimme's formula. Only one conformer counts, so entropies and free energies of floppy molecules are rough. All the methods share these terms, and the spin–orbit shift.", "charges_and_bond_orders": "Intrinsic charges and spin populations come from the DFT code's own form of intrinsic atomic orbitals, and bond orders are Wiberg–Mayer indices in similar orbitals.", "spin_orbit_coupling": "Its shift is that of self-consistent two-component PBE0, in a triple-zeta basis with spin–orbit core potentials on heavy atoms. A light degenerate radical has its first-order lowering instead, and a free F, Cl or Br atom has its hydride's shift plus that lowering (an atom's from the DFT code's built-in PBE atom)."}, "check_against_measurements": "This reaction counts as unchecked, as the check had too few cases like it. On 20 measured enthalpies of splitting dimers (halides of Li, Na, K, Al, Ga, In, Sn and Fe, and Al2Me6), ωB97M-V is off by a mean of 5 kJ/mol (3.1%), and passes the marks that were set beforehand.", "check_of_the_search": "Of 139 random reactions that were searched again, with 2.5 times the effort and other random starts, 0 of 263 species and 2 of 32 saddles came out over 4 kJ/mol lower. The largest fall in a barrier was 41 kJ/mol (13%). The reaction enthalpies moved by a mean of 0.1 kJ/mol (0.04%). That leaves out 1 whose repeat hadn't ended.", "products_less_reactants": {"enthalpy_at_298_K_kJ_per_mol": {"ωB97M-V": 440.6, "PBE0-D3(BJ)": 435.1, "r²SCAN-D4": 432.1, "ωB97M(2)": 471.5}, "agreement": "The 4 values agree on its sign. They span 39 kJ/mol, or 9% of ωB97M-V's.", "its_parts_kJ_per_mol": {"ωB97M-V electronic energy": 443.1, "spin–orbit shift": 7.9, "PBE0-D3(BJ) zero-point energy": -11.6, "heating to 298 K": 1.3}, "PBE0-D3(BJ)_entropy_at_298_K_J_per_mol_K": 237, "ωB97M-V_Gibbs_energy_at_1_bar_kJ_per_mol": {"298 K": 370, "500 K": 321, "700 K": 273}, "D3(BJ)_dispersion's_part_of_PBE0's_value_kJ_per_mol": 33.9}, "ceilings_on_the_rate": {"method": "A rough ceiling, as no path was searched: the equilibrium constant, times the rate at which the two products would rejoin if every collision of hard spheres 5 Å across did so, and at most kT/h. A barrier to rejoining, a change of spin or the need to line up makes the real rate lower, perhaps by powers of ten. It's the forward rate alone, in the high-pressure limit, so a small molecule at a reactor's pressure can be far slower, and a surface far faster. The rates aren't checked against measurements, and an error of 10 kJ/mol changes one 8-fold at 300 °C. The methods share their entropies, whose error can be tenfold too, and isn't in the spread.", "200 °C": {"log10_of_the_rate_per_s": {"ωB97M-V": -27.0, "PBE0-D3(BJ)": -26.4, "r²SCAN-D4": -26.0, "ωB97M(2)": -30.4}, "spread_across_methods_in_powers_of_ten": 4.4, "in_ωB97M-V": {"set_by": "the products' parting", "ΔH_kJ_per_mol": 439, "log10_of_the_prefactor_of_exp(−ΔH/RT)_per_s": 21.5}}, "300 °C": {"log10_of_the_rate_per_s": {"ωB97M-V": -18.5, "PBE0-D3(BJ)": -18.0, "r²SCAN-D4": -17.7, "ωB97M(2)": -21.3}, "spread_across_methods_in_powers_of_ten": 3.6, "in_ωB97M-V": {"set_by": "the products' parting", "ΔH_kJ_per_mol": 438, "log10_of_the_prefactor_of_exp(−ΔH/RT)_per_s": 21.4}}, "400 °C": {"log10_of_the_rate_per_s": {"ωB97M-V": -12.6, "PBE0-D3(BJ)": -12.1, "r²SCAN-D4": -11.9, "ωB97M(2)": -15.0}, "spread_across_methods_in_powers_of_ten": 3.1, "in_ωB97M-V": {"set_by": "the products' parting", "ΔH_kJ_per_mol": 437, "log10_of_the_prefactor_of_exp(−ΔH/RT)_per_s": 21.3}}}, "species": [{"species": "[Au(triaz)]2", "name": "(1,3-diisopropyltriazenido)gold dimer", "formula": "C12H28Au2N6", "spin": "singlet", "spins_tried": ["singlet", "quintet"], "starts_relaxed": {"by the learned potential": 106, "by DFT, until clearly higher": 4}, "in_PBE0-D3(BJ)": {"bonds_to_the_centre": [{"ligand": "triaz", "count": 2, "binds": "bridging", "distances_Å": {"Au–N": [2.042, 2.043]}, "sum_of_those_bonds'_orders": 0.94, "ligand's_intrinsic_charge_e": -0.35}], "angles_degrees": {"N–Au–N": [167]}, "distance_between_the_centres_Å": 2.679, "bond_order_between_the_centres": 0.1, "centre's_charge_e": {"intrinsic": 0.36, "Bader": 0.34}, "dipole_moment_D": 0.12, "highest_filled_level_eV": -5.72, "orbital_gap_eV": 4.61, "zero_point_energy_kJ_per_mol": 1079.7, "entropy_at_298_K_J_per_mol_K": 728, "strongest_harmonic_infrared_bands_[cm⁻¹,km/mol]": [[1391, 83], [1404, 126], [1543, 812], [3120, 185], [3135, 166]], "atoms_Å": "Au 0.000 0.000 0.000; C -2.079 -0.190 -2.764; C -2.668 -0.557 -1.413; C -3.316 0.639 -0.740; N -1.625 -1.109 -0.550; N -1.845 -2.319 -0.202; N -1.038 -2.969 0.538; C -1.470 -4.332 0.872; C -1.795 -4.406 2.356; C -2.616 -4.843 0.022; H -2.848 0.222 -3.420; H -1.295 0.564 -2.642; H -1.638 -1.062 -3.247; H -3.411 -1.348 -1.543; H -2.571 1.419 -0.555; H -3.755 0.357 0.218; H -4.099 1.060 -1.373; H -0.594 -4.963 0.685; H -0.960 -4.034 2.954; H -2.673 -3.797 2.581; H -2.000 -5.436 2.652; H -2.798 -5.890 0.270; H -2.389 -4.770 -1.041; H -3.531 -4.281 0.208; Au 0.698 -2.226 1.317; C 4.019 -2.867 2.054; C 3.366 -1.676 2.734; C 2.773 -2.054 4.080; N 2.324 -1.122 1.871; N 2.547 0.087 1.524; N 1.743 0.735 0.773; C 2.186 2.101 0.496; C 2.409 2.277 -0.995; C 1.165 3.090 1.032; H 4.801 -3.288 2.688; H 3.277 -3.647 1.862; H 4.460 -2.577 1.100; H 4.106 -0.884 2.871; H 1.993 -2.811 3.951; H 2.327 -1.186 4.567; H 3.542 -2.466 4.736; H 3.133 2.231 1.026; H 3.160 1.577 -1.362; H 1.480 2.096 -1.541; H 2.742 3.293 -1.215; H 1.484 4.114 0.833; H 1.030 2.968 2.107; H 0.197 2.934 0.548"}}, {"species": "Au(triaz)", "name": "(1,3-diisopropyltriazenido)gold", "formula": "C6H14AuN3", "spin": "singlet", "spins_tried": ["singlet", "triplet"], "starts_relaxed": {"by the learned potential": 54, "by DFT, until clearly higher": 4}, "in_PBE0-D3(BJ)": {"bonds_to_the_centre": [{"ligand": "triaz", "count": 1, "binds": "by 1 of its 2 possible donor atoms", "distances_Å": {"Au–N": [2.026, 2.883]}, "sum_of_those_bonds'_orders": 0.8, "relaxed_force_constant_N_per_m": 184, "ligand's_intrinsic_charge_e": -0.23}], "centre's_charge_e": {"intrinsic": 0.23, "Bader": 0.23}, "dipole_moment_D": 1.05, "highest_filled_level_eV": -6.18, "orbital_gap_eV": 3.52, "zero_point_energy_kJ_per_mol": 534.0, "entropy_at_298_K_J_per_mol_K": 483, "strongest_harmonic_infrared_bands_[cm⁻¹,km/mol]": [[999, 76], [1276, 128], [1336, 110], [1601, 390], [3129, 72]], "atoms_Å": "Au 0.000 0.000 0.000; C -0.270 -3.224 1.503; C -1.492 -2.377 1.189; C -1.884 -1.490 2.352; N -1.294 -1.559 -0.004; N -1.450 -2.160 -1.140; N -0.942 -1.665 -2.156; C -1.324 -2.330 -3.398; C -0.060 -2.722 -4.142; C -2.185 -1.381 -4.216; H -0.451 -3.858 2.374; H 0.587 -2.579 1.718; H -0.013 -3.861 0.656; H -2.330 -3.037 0.945; H -2.082 -2.094 3.238; H -1.075 -0.794 2.591; H -2.776 -0.908 2.116; H -1.904 -3.228 -3.157; H 0.547 -1.838 -4.348; H -0.307 -3.200 -5.092; H 0.541 -3.416 -3.552; H -2.462 -1.839 -5.168; H -3.097 -1.122 -3.677; H -1.638 -0.459 -4.423"}}], "notes_on_the_results": {"remarks": ["The dimer is bridged by 2 triaz."]}, "run_times": ["search over shapes, conformers and spins, with the learned potential OrbMol-v2, 2 runs (24 to 48 atoms): 182 to 1,900 s each on 4 vCPUs (AMD EPYC).", "PBE0-D3(BJ) relaxations and vibrations, in the DFT code (48 atoms): 208 s on one H200.", "single points in four functionals, with PBE0's charges and bond orders, in the DFT code (48 atoms): 1,032 s on 32 vCPUs (Intel Xeon).", "PBE0-D3(BJ) relaxations and vibrations, in the DFT code (24 atoms): 553 s on 16 vCPUs (AMD EPYC).", "single points in four functionals, with PBE0's charges and bond orders, in the DFT code (24 atoms): 509 s on 16 vCPUs (AMD EPYC).", "PBE0 single points without and with spin–orbit coupling, in the DFT code (48 atoms): 55 s on 16 vCPUs (AMD EPYC).", "PBE0 single points without and with spin–orbit coupling, in the DFT code (24 atoms): 35 s on 8 vCPUs (AMD EPYC)."]}